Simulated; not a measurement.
{"formula": "Cs2BaOsO6", "space_group": "Fm-3m", "property": "spin–orbit splittings at the band edges", "method": {"name": "r²SCAN with spin–orbit coupling", "program": "dft", "known_error": "In our tests on 11 semiconductors with no atom heavier than tellurium, r²SCAN's split-off energies were typically 5% under the measured ones (in Carrier and Wei, arXiv:cond-mat/0403409), while its gaps are usually too narrow, and its spin splittings have had only one test against measurement (Sakano et al., arXiv:1205.3005)."}, "notes": ["The bands, and so the gap, were made self-consistent with spin–orbit coupling, with no atom moved.", "The crystal has an inversion, which with time reversal keeps every level twofold, so no band's spins are split.", "The remaining notes are on the crystal's structure and ground state.", "The gap in r²SCAN is typically 20 to 30% too narrow, by our tests."], "structure": {"cell": {"a": 9.008}, "sites": [["Cs", "8c", 0.25, 0.25, 0.25], ["Ba", "4a", 0, 0, 0], ["Os", "4b", 0.5, 0.5, 0.5], ["O", "24e", 0.2943, 0, 0]], "relaxed_in": "r²SCAN", "starting_structure": "a guess, made by putting other elements into another crystal's structure, and relaxing or resizing it with learned potentials"}, "values": {"r²SCAN_gap_without_the_coupling_eV": 1.42, "r²SCAN_gap_with_the_coupling_eV": 1.37, "valence_top_at": "Γ", "conduction_bottom_at": "X", "valence_split_off_energy_eV": 0.018, "valence_spin_splitting_meV": 0, "valence_spin_splitting_coefficient_α_eV_Å": 0, "conduction_spin_splitting_meV": 0, "conduction_spin_splitting_coefficient_α_eV_Å": 0}, "ground_state": {"method": "r²SCAN", "program": "dft", "energy_above_hull_meV_per_atom": 0, "magnetic_order": "none"}, "notes_on_the_results": {"notes": ["Without the coupling, the valence edge at Γ is a threefold level. With it, the edge there is fourfold, counting spins, and a twofold level lies 18 meV lower, which is the split-off energy.", "Without the coupling, the conduction edge isn't a threefold level that lies clear of the other bands, so it gets no split-off energy."]}, "run_times": {"this_property": ["r²SCAN+SOC single point with band energies (10 atoms, 4×4×4 k-mesh, with a search for the band edges over many further k-points): 9 s on 16 vCPUs (Intel Xeon)."]}}